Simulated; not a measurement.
{"formula": "YZrAl4", "space_group": "F-43m", "property": "electric field gradients and quadrupole couplings", "method": {"name": "r²SCAN", "program": "dft", "known_error": "In our tests on 74 crystals, 83 quadrupole couplings of various elements lay typically 10% from the measured ones, and within 25% four times in five, though small ones can be far off."}, "notes": ["The gradients are for atoms at rest. Vzz is the tensor's principal value of largest size. A coupling is the size of eQVzz/h, for the isotope's tabulated quadrupole moment Q (Stone, IAEA, INDC(NDS)-0833, 2021)."], "structure": {"cell": {"a": 7.674}, "sites": [["Y", "4a", 0, 0, 0], ["Zr", "4c", 0.25, 0.25, 0.25], ["Al", "16e", 0.6247, 0.6247, 0.6247]], "relaxed_in": "r²SCAN", "starting_structure": "a calculated one from the Alexandria database"}, "values": {"sites": {"Y": {"Vzz_1e21_V_per_m2": 0.0}, "Zr": {"Vzz_1e21_V_per_m2": 0.0}, "Al": {"Vzz_1e21_V_per_m2": 0.89, "asymmetry": 0.0, "Vzz_axis": "along ⟨111⟩", "isotope": "27Al", "quadrupole_coupling_size_MHz": 3.14, "highest_NQR_line_MHz": 0.943}}}, "ground_state": {"method": "r²SCAN", "program": "dft", "energy_above_hull_meV_per_atom": 28, "magnetic_order": "none"}, "notes_on_the_results": {"notes": ["Among the atoms of Al, Vzz lies along 4 different directions.", "By Löwdin's projections, Al's p orbital along the axis of Vzz holds 0.68 electrons, and the two across it 0.84 each on average. These counts move charge from anions to cations, so they compare only between sites with like neighbours, and to about 0.03 electron. In our tests an imbalance of under 0.2 electron followed the gradient poorly."]}, "run_times": {"this_property": ["r²SCAN single point with electric field gradients, 2 runs (6 atoms): 10 s (12×12×12 k-mesh) and 13 s (15×15×15 k-mesh) on 4 vCPUs (AMD EPYC).", "r²SCAN single point (6 atoms, 9×9×9 k-mesh): 6 s on 4 vCPUs (AMD EPYC).", "Together these used 1.9 vCPU-minutes."]}}